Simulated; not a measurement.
{"formula": "Ac2SnI2", "space_group": "R-3m", "property": "one free layer's structure and bands, and the energy to peel it off the crystal", "method": {"name": "r²SCAN+rVV10, with HSE06 for the gap that is marked so", "program": "dft", "known_error": "In our tests its exfoliation energies lay within the wide scatter of measurements for three crystals and 35% under the one measurement for a fourth, the gaps of 11 monolayers were on average a fifth narrower than tunnelling spectra give on a substrate (which itself narrows them), and the ionisation energies of three dichalcogenides were within 0.15 eV of the usual values on a substrate, so that with the narrow gaps their affinities came out 0.4 to 0.6 eV too large, while wide-gap BN's ionisation energy was 1.5 eV too small. Those tests were all without HSE06."}, "notes": ["The layer's other figures leave out spin–orbit coupling.", "The shortest contact between the crystal's layers is I–I.", "The layer was relaxed with about 14 Å of vacuum between its images, keeping its symmetry, and wasn't tested for distortions or unstable vibrations. Its cell is converged to about 0.3% by its stress, with any steps made between relaxations in fixed cells.", "The space group and the ground state are the bulk crystal's, as are the sizes of the errors in the later notes, though their warnings about the method hold for the layer too.", "The remaining notes are on the crystal's structure and ground state.", "With spin–orbit coupling a gap in r²SCAN+rVV10 is usually too narrow, so it needn't be nearer the real one than the gap without."], "caution": "Some of these results are doubtful; see the notes after them.", "values": {"exfoliation_energy_meV_per_Å2": 10.9, "exfoliation_energy_meV_per_atom": 44, "layer_band_gap_eV": 0.62, "layer_gap_is_direct": null, "layer_least_direct_gap_eV": 0.69, "layer_least_direct_gap_at": "M", "layer_band_gap_hse06_eV": 0.76, "layer_band_gap_with_spin_orbit_eV": 0.51, "layer_ionisation_energy_eV": 4.59, "layer_electron_affinity_eV": 3.97, "layer_magnetic_order": "none", "layer_thickness_between_outermost_nuclei_Å": 7.73, "layer_strain_when_freed_percent": 0.0, "layer_spacing_in_the_crystal_Å": 10.97, "shortest_contact_between_layers_Å": 4.28}, "structure": {"free_layer": {"layer_group_in_its_standard_setting": "p-3m1", "cell": {"a": 4.814, "b": 4.814, "gamma": 120.0}, "columns": ["element", "x", "y", "height_Å"], "atoms": [["Ac", 0.6667, 0.3333, -1.838], ["Ac", 0.3333, 0.6667, 1.838], ["Sn", 0.0, 0.0, 0.0], ["I", 0.3333, 0.6667, -3.865], ["I", 0.6667, 0.3333, 3.865]], "relaxed_in": "r²SCAN+rVV10"}, "bulk_crystal": {"cell": {"a": 4.814, "c": 32.911}, "sites": [["Ac", "6c", 0, 0, 0.3891], ["Sn", "3a", 0, 0, 0], ["I", "6c", 0, 0, 0.2162]], "relaxed_in": "r²SCAN+rVV10", "starting_structure": "a calculated one from the Open Quantum Materials Database"}}, "ground_state": {"method": "r²SCAN+rVV10", "program": "dft", "energy_above_hull_meV_per_atom": 0, "magnetic_order": "none"}, "notes_on_the_results": {"notes": ["The layer's gap comes out indirect, with its valence top at Γ and its conduction bottom at M, but by under 0.1 eV, too little for the method to settle.", "In HSE06, by the DFT code, at the same positions and without spin–orbit coupling, the layer's gap is 0.76 eV, indirect by 0.11 eV. The crystal's gap in HSE06 is 0.71 eV.", "In the DFT code's r²SCAN+rVV10, the layer's gap is 0.51 eV with spin–orbit coupling and 0.62 eV without.", "The remaining notes are on the crystal's structure and ground state.", "At its size, the gap in r²SCAN+rVV10 is typically 20 to 40% too narrow, by our tests, and can be under half the real one."]}, "run_times": {"this_property": ["r²SCAN+rVV10 single point, 8 runs (5 atoms): from 16 s to 41 s (both of those: 196 k-points) on 4 vCPUs, summing to 3.4 min.", "r²SCAN+rVV10 relaxation in a fixed cell, 2 runs (5 atoms, 49 k-points, cell with vacuum, 3 steps): 42 s to 3.0 min each on 4 vCPUs.", "r²SCAN+rVV10 single point with band energies, 4 runs (5 atoms, 49 k-points, cell with vacuum): from 21 s (bands at 16 k-points) to 38 s (bands at 39 k-points) on 4 vCPUs (AMD EPYC), summing to 1.9 min.", "HSE06 single point with band energies (5 atoms, 36 k-points, bands at 3 k-points, cell with vacuum): 25 s on 32 vCPUs (AMD EPYC).", "HSE06 single point with band energies (5 atoms, 100 k-points, bands at 3 k-points): 31 s on 16 vCPUs (AMD EPYC).", "r²SCAN+rVV10+SOC single point with band energies, 2 runs (5 atoms, 36 k-points, cell with vacuum): 33 s (bands at 8 k-points) and 4.7 min (with a search for the band edges over many further k-points) on 16 vCPUs (AMD EPYC).", "Together these used 2.4 vCPU-hours."]}}